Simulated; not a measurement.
{"formula": "TlAg2PdF8", "space_group": "Cmmm", "property": "band gap", "method": {"name": "HSE06, without phonons or spin–orbit coupling", "program": "dft", "known_error": "In our one test on a magnet of a 4d or 5d metal HSE06's gap was about 2 eV wider than the measured one, and in 44 magnetic insulators of 3d metals it missed by 0.7 eV on average."}, "notes": ["Whether the gap is direct is judged in the zone of the magnetic cell, which is twice as large as the crystal's primitive cell and folds its bands.", "Spin–orbit coupling, which is left out, may narrow this gap.", "In our tests on 202 insulators with thallium, it took 0.15 eV off the gap in the median, and up to 1.0.", "The remaining notes are on the crystal's structure and ground state.", "r²SCAN can choose the wrong magnetic order, or give one to a crystal that really has none."], "structure": {"cell": {"a": 7.337, "b": 7.471, "c": 6.847}, "sites": [["Tl", "2a", 0, 0, 0], ["Ag", "4l", 0, 0.5, 0.2647], ["Pd", "2d", 0, 0, 0.5], ["F", "4g", 0.2876, 0, 0], ["F", "4h", 0.2663, 0, 0.5], ["F", "8n", 0, 0.1817, 0.2616]], "relaxed_in": "r²SCAN", "starting_structure": "a calculated one from the Alexandria database"}, "values": {"band_gap_eV": 1.61, "gap_type": "indirect", "least_direct_gap_eV": 1.66, "band_gap_with_spin_orbit_eV": null, "sizes_of_the_largest_moments_within_atomic_spheres_μB": {"Pd": 0.67}}, "ground_state": {"method": "r²SCAN", "program": "dft", "energy_above_hull_meV_per_atom": 38, "band_gap_eV": 0.5, "band_gap_with_spin_orbit_eV": 0.49, "magnetic_order": "antiferromagnetic"}, "notes_on_the_results": {"notes": ["HSE06 with spin–orbit coupling isn't set up here for magnets. The change that the coupling makes in r²SCAN would leave a gap of 1.60 eV, but what it does to this partly filled shell there needn't hold in HSE06.", "The remaining notes are on the crystal's structure and ground state.", "The crystal's relaxation began in space group P-1 with 12 atoms in the primitive cell, and ended within 0.03 Å of the higher symmetry of space group Cmmm."]}, "run_times": {"this_property": ["HSE06 single point with band energies (24 atoms, 3×3×3 k-mesh, bands at 9 k-points, spin-polarised): 2.2 min on 16 vCPUs (Intel Xeon)."]}}